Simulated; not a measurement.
{"formula": "Y2Pt9In", "space_group": "P4/mmm", "property": "plasma frequency and Fermi velocity", "method": {"name": "r²SCAN", "program": "The DFT code and BoltzTraP2 26.3.1", "known_error": "In our tests on 28 metals, its plasma frequencies missed the measured ones by 13% in the median and were mostly too high, most of all in the magnets Fe and FeSn, at 1.7 and 2.6 times the measured."}, "notes": ["BoltzTraP2 interpolated the bands from 1683 irreducible k-points. The sums over the Fermi surface are at 300 K, without spin–orbit coupling. The plasma frequency is Drude's, unscreened. All electrons are taken to have one mean free path λ, which isn't calculated. Correlations that make electrons heavier are left out."], "structure": {"cell": {"a": 4.076, "c": 12.174}, "sites": [["Y", "2g", 0, 0, 0.3311], ["Pt", "1c", 0.5, 0.5, 0], ["Pt", "2e", 0, 0.5, 0.5], ["Pt", "2h", 0.5, 0.5, 0.33], ["Pt", "4i", 0, 0.5, 0.1614], ["In", "1a", 0, 0, 0]], "relaxed_in": "r²SCAN", "starting_structure": "a calculated one from the Alexandria database"}, "values": {"plasma_frequency_eV": 4.09, "rms_fermi_velocity_1e5_m_per_s": 3.76, "resistivity_times_mean_free_path_1e-16_ohm_m2": 12.6, "lowest_plasma_frequency_eV": 3.73, "highest_plasma_frequency_eV": 4.25, "resistivity_times_mean_free_path_along_best_axis_1e-16_ohm_m2": 11.6, "resistivity_times_mean_free_path_along_worst_axis_1e-16_ohm_m2": 15.3}, "ground_state": {"method": "r²SCAN", "program": "dft", "energy_above_hull_meV_per_atom": 4, "magnetic_order": "none"}, "notes_on_the_results": {"notes": ["The plasma frequency is 4.25 eV in the ab plane and 3.73 along c, with a root mean square of 4.09. On their own k-mesh, these sums have 0.76 states per eV and atom at the Fermi level.", "The resistivity times λ is 11.6 × 10⁻¹⁶ Ω m² in the ab plane and 15.3 along c, with a harmonic mean of 12.6."]}, "run_times": {"this_property": ["r²SCAN single point with band energies (12 atoms, 256 k-points, bands at 50 k-points): 22 s on 4 vCPUs (AMD EPYC).", "r²SCAN single point with band energies, 9 runs (12 atoms, 256 k-points): from 12 s (bands at 112 k-points) to 28 s (bands at 841 k-points) on 16 vCPUs (AMD EPYC), summing to 3.4 min.", "BoltzTraP2, band interpolation and Boltzmann transport, 5 runs (12 atoms): from 4 s (9 bands, 50 irreducible k-points) to 27 s (10 bands, 1,683 irreducible k-points) on 4 vCPUs (AMD EPYC), summing to 51 s.", "Together these used 58 vCPU-minutes."]}}